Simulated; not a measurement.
{"formula": "Mg2SnGeN4", "space_group": "Pmn2_1", "property": "point defect", "of": {"defect": "C on N's site", "site": ["N", "4b", 0.2337, 0.824, 0.1063]}, "method": {"name": "DD-RSH-CAM supercell at one k-point, with the atoms held where r²SCAN left them after a search in PBEsol, and corrected for its size", "program": "VASP 6.6.1, with our DFT code for the band gap and the permittivities, and pydefect 0.10.1 for the correction", "known_error": "Four deep acceptors' levels were 0.4 to 1.2 eV deeper than measured."}, "notes": ["Only the nearest neighbours are listed, so longer bonds may be left out.", "The remaining notes are on the crystal's structure and ground state.", "The gap in r²SCAN is typically 20 to 30% too narrow, by our tests."], "caution": "Some of these results are doubtful; see the notes after them.", "values": {"host_band_gap_eV": 3.29, "stable_charges": null, "transition_levels": [{"charges": "+3/+2", "above_valence_band_eV": 0.66, "below_conduction_band_eV": 2.63}, {"charges": "+2/0", "above_valence_band_eV": null, "below_conduction_band_eV": null}, {"charges": "0/-1", "above_valence_band_eV": 2.32, "below_conduction_band_eV": 0.97}]}, "structure": {"cell": {"a": 6.532, "b": 5.856, "c": 5.329}, "sites": [["Mg", "4b", 0.249, 0.1658, 0], ["Sn", "2a", 0, 0.3462, 0.4962], ["Ge", "2a", 0, 0.6665, 0.9935], ["N", "2a", 0, 0.364, 0.1066], ["N", "2a", 0, 0.6693, 0.6445], ["N", "4b", 0.2337, 0.824, 0.1063]], "relaxed_in": "r²SCAN", "starting_structure": "a calculated one from the Alexandria database"}, "ground_state": {"method": "r²SCAN", "program": "our DFT code", "energy_above_hull_meV_per_atom": 19, "magnetic_order": "none"}, "notes_on_the_results": {"notes": ["Charges from +3 to −1 were calculated, in a supercell of 64 atoms whose images lie 10.3 Å apart. There, at one mean-value k-point, away from Γ, VASP relaxed 18 defect structures with PBEsol, and then, with r²SCAN, the best at each charge that the defect held. A relaxation stops, often at its first step in the second functional, once it is predicted to gain under 4 meV more in the first or 8 meV in the second, and that gain is counted. One that runs out of steps may have up to 50 meV left. The size correction (after Kumagai and Oba) uses a static permittivity of 7.9 to 9.9 by axis. Of three sites it is on the one that is lowest at a charge of −1, by 0.11 and 0.29 eV in PBEsol. Its other charges were started only there, and on another site its levels may differ.", "VASP then ran DD-RSH-CAM on six of the defect's structures and on the perfect cell, with the atoms held. Those are the states that were stable in r²SCAN or might become so, and the hybrid hasn't tested any other charge. The valence-band top is the perfect cell's highest level, moved by r²SCAN's step from its k-point to the true top, and the gap of 3.3 eV is DD-RSH-CAM's by our DFT code. These values leave out spin–orbit coupling, which hardly changes the ground state's gap. DD-RSH-CAM's share of exact exchange falls from 100% at short range to 20% at long range, which is the inverse of the crystal's electronic permittivity, and is half way between at 0.4 Å.", "At a charge of +1 it was run only without spin, between two states that have spin. So a lower state there may have been missed, and the level that skips it isn't settled.", "As the Fermi level rises through the gap, the defect's charge seems to go from +3 to +2, then 0, then −1. (+3/+2) lies 0.66 eV above the valence-band top and 2.63 eV below the conduction-band bottom. (+2/0) isn't settled, and came out 0.73 eV above the valence-band top and 2.56 eV below the conduction-band bottom. It takes more than one electron at once (negative U), and there the charge +1 lies 0.36 eV higher. (0/−1) lies 2.32 eV above the valence-band top and 0.97 eV below the conduction-band bottom.", "Counting from the valence-band top, the study from r²SCAN's energies, in HSE06's gap of 2.7 eV, has (+3/0) at 0.22 eV; (0/−1) at 1.85 eV. That puts (+3/0) 2.51 eV and (0/−1) 0.88 eV below HSE06's conduction-band bottom.", "At a charge of −1, it has 1 Ge at 1.89 Å, 1 Sn at 2.08 Å and 2 Mg at 2.09 to 2.12 Å, where N had 1 Ge at 1.88 Å, 2 Mg at 2.09 Å and 1 Sn at 2.09 Å. At a charge of 0, with one unpaired electron and 63% of the atoms' spin on one C, it has 1 Ge at 1.93 Å, 1 Sn at 2.12 Å and 2 Mg at 2.14 to 2.22 Å, where N had 1 Ge at 1.88 Å, 2 Mg at 2.09 Å and 1 Sn at 2.09 Å. At a charge of +2, with one unpaired electron and 47% of the atoms' spin on one C, it has 1 N at 1.48 Å, 1 Ge at 1.88 Å and 1 Sn at 2.26 Å, where N had 1 Ge at 1.88 Å, 2 Mg at 2.09 Å and 1 Sn at 2.09 Å (of which 2 Mg are now 2.42 to 3.81 Å away), and lies 1.2 Å off the site. At a charge of +3, it has 1 N at 1.30 Å and 1 Ge at 1.95 Å, where N had 1 Ge at 1.88 Å, 2 Mg at 2.09 Å and 1 Sn at 2.09 Å (of which 2 Mg are now 2.80 to 3.97 Å away and 1 Sn is now 2.36 Å away), and lies 1.4 Å off the site, and one Ge atom has moved 0.7 Å off its site.", "At a charge of +3, DD-RSH-CAM leaves a force of 0.7 eV/Å, net of any in the perfect cell, on an atom, so that state might gain up to some tenths of an eV by relaxing.", "In the study in r²SCAN, the last hole at a charge of +3 is bound hardly more deeply, if at all, than one that traps itself in the perfect crystal, which gains perhaps 0.19 eV with its self-interaction avoided. So it may belong or pass to the host, and that charge may not be stable."]}, "run_times": {"this_property": ["Our DFT code, r²SCAN DFPT permittivity and Born charges with their ground state (16 atoms, 72 k-points, further k-points of its own for the field's response): 41 s on 16 vCPUs (AMD EPYC).", "Our DFT code, RPA@r²SCAN dielectric matrix at one q-point with its ground state (16 atoms, 2 k-points, 850 empty bands, 150 eV screening cutoff): 17 s on 16 vCPUs (AMD EPYC).", "Our DFT code, DD-RSH-CAM single point (16 atoms, 54 k-points): 54 s on 16 vCPUs (Intel Xeon Platinum 8375C).", "Our DFT code, DD-RSH-CAM's screened stand-in single point with band energies (16 atoms, 54 k-points, bands at 2 k-points): 91 s on 16 vCPUs (AMD EPYC).", "Our DFT code, r²SCAN single point (16 atoms, 48 k-points): 11 s on 4 vCPUs (AMD EPYC).", "Our DFT code, HSE06 single point with band energies (16 atoms, 54 k-points, bands at 2 k-points): 1.7 min on 16 vCPUs (AMD EPYC).", "Our DFT code, r²SCAN single point with band energies (16 atoms, 108 k-points, bands at 4 k-points): 14 s on 4 vCPUs (AMD EPYC).", "Our DFT code, r²SCAN DFPT Γ-point phonons, permittivity and Born charges with their ground state (16 atoms, 72 k-points, further k-points of its own for the field's response): 74 s on 16 vCPUs (AMD EPYC).", "pydefect, finite-size charge corrections, 29 runs: 2 to 4 s each on 4 vCPUs (Intel Xeon), summing to 62 s.", "Its runs, timed or not, include those on the perfect crystal, and the semilocal search for the defect's structures."]}}